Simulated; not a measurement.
{"material": "amorphous Hf₄₄Al₂₉Si₁₇Zr₁₀ oxynitride with 19% N", "family": "amorphous high-κ oxides", "design": {"base": "Hf", "second": "Al", "second_percent": 29, "third": "Si", "third_percent": 17, "fourth": "Zr", "fourth_percent": 10, "nitrogen": 19}, "nominal_atomic_percent": {"Al": 10.76, "Hf": 16.33, "N": 11.95, "O": 50.93, "Si": 6.31, "Zr": 3.71}, "method": "One cell of this glass, which learned potentials quenched from the melt and DFT then relaxed. One cell's values scatter about the glass's. Springs kept the hot anions from pairing. So fast a quench leaves more disorder than a real glass has, and the composition may really crystallise or unmix. VASP then calculated the cells in r²SCAN+rVV10 at one k-point, without spin. A cell counts as relaxed if no force is over 0.15 eV/Å. A learned potential proposes how the ions follow a strain or a field, and directions in which it slides are pinned. That can leave one cell's modulus a fifth too high. The moduli are Voigt's averages, an upper bound. Neighbours are counted within 1.32 times the cation's usual distance to its three nearest anions, and their means are over the cations. The mean bond length averages each kind of bond's median. The formation energy is from the elements' crystals and molecules, whose runs had their own cutoff and k-meshes, with no correction. The electrons' responses are plain r²SCAN's. The spectrum is of independent electrons on a finer mesh, with the empty bands raised by HSE06's shift. Tauc's line is fitted where α is 30,000 to 200,000 per cm, and no gap is given where it ends well below the cells' lowest transitions. The index is at 633 nm, from ε∞ in a finite field, with that spectrum's dispersion.", "check_against_measurements": {"summary": "Against measurements on dense films and bulk glasses of oxides and oxynitrides, this method's mean error, and its root-mean-square error in a change, were: density 1% low and 5% (45 cases); Young's modulus 18% low and 21% (29 cases); index 1% high and 3% (34 cases); dielectric constant κ 3% low and 37% (76 cases); Tauc gap 13% low and 23% (31 cases, and 1 with no value). Over amorphous materials of all sorts, they were 1% high and 2% for 50 bond lengths, and 1% high and 13% for 53 coordination numbers. No formation energy or thermal conductivity was compared.", "properties": {"density": {"bar": "met", "least_change_taken_as_resolved": "12%"}, "Young's modulus": {"bar": "missed, with an error in a change of 21% (23% among films), against a bar of 11% and 64% for predicting no change", "least_change_taken_as_resolved": "26%"}, "refractive index": {"bar": "missed, with an error in a change of 4.1% among films, against a bar of 3.5% and 19% for predicting no change", "least_change_taken_as_resolved": "7%"}, "dielectric constant κ": {"bar": "missed, with an error in a change of 37% (45% among films), against a bar of 15% and 90% for predicting no change", "least_change_taken_as_resolved": "57%"}, "Tauc gap": {"bar": "missed, with an error in a change of 23%, against a bar of 9% and 39% for predicting no change", "least_change_taken_as_resolved": "26%"}, "mean bond length": {"bar": "missed, with an error in a change of 2.7% among films, against a bar of 2% and 22% for predicting no change", "least_change_taken_as_resolved": "4%"}, "mean coordination number": {"bar": "missed, with an error in a change of 13% (15% among films), against a bar of 10% and 69% for predicting no change", "least_change_taken_as_resolved": "17%"}}}, "atoms_in_the_cell": {"Al": 10, "Hf": 16, "N": 12, "O": 49, "Si": 7, "Zr": 3}, "density_g_per_cm3": 6.278, "youngs_modulus_gpa": 134.6, "mean_coordination": 5.167, "mean_bond_length_angstrom": 1.969, "formation_energy_ev_per_atom": -3.016, "bulk_modulus_gpa": 109.286, "shear_modulus_gpa": 51.98, "failures": [], "structure_from_the_learned_potential": {"cubic_cell_side_angstrom": 10.647, "positions_angstrom": {"Al": [[1.002, 2.298, 1.086], [5.892, 0.66, 4.98], [9.515, 4.295, 8.072], [9.019, 1.361, 0.451], [1.168, 9.789, 2.678], [9.771, 8.181, 3.806], [2.842, 7.791, 0.788], [2.858, 10.588, 0.67], [9.794, 6.404, 6.077], [1.335, 10.171, 8.626]], "Hf": [[3.874, 6.473, 8.938], [4.354, 5.974, 5.131], [6.476, 7.704, 10.584], [10.036, 8.54, 0.768], [10.139, 3.043, 5.024], [3.738, 3.291, 0.717], [1.914, 4.35, 6.562], [9.368, 5.425, 1.379], [1.582, 8.622, 5.486], [4.648, 2.526, 7.184], [8.58, 9.936, 9.05], [2.17, 1.137, 5.62], [6.196, 3.694, 2.785], [7.184, 6.635, 3.579], [4.722, 9.798, 8.272], [7.586, 2.164, 7.852]], "N": [[0.619, 3.974, 8.3], [5.13, 1.207, 8.77], [8.726, 6.998, 4.79], [5.899, 3.219, 0.746], [2.544, 5.332, 4.208], [5.298, 9.897, 3.79], [7.879, 1.132, 9.654], [5.696, 5.225, 3.95], [2.508, 2.423, 7.399], [7.967, 0.155, 4.582], [1.627, 2.884, 4.629], [0.983, 7.775, 3.693]], "O": [[10.014, 2.747, 0.823], [7.927, 4.82, 2.713], [9.032, 2.487, 3.537], [5.977, 9.907, 0.898], [0.562, 1.105, 8.778], [0.097, 8.88, 8.941], [5.301, 9.904, 6.296], [5.905, 7.494, 5.126], [10.306, 6.534, 10.599], [4.066, 4.473, 6.433], [1.939, 3.508, 1.954], [10.042, 9.554, 2.6], [1.97, 10.112, 6.944], [4.077, 3.383, 2.858], [6.051, 7.813, 2.158], [6.496, 9.275, 8.989], [4.056, 8.023, 7.739], [9.389, 6.019, 7.778], [6.401, 1.749, 6.318], [8.66, 0.09, 7.18], [8.949, 3.193, 6.738], [2.02, 2.61, 10.257], [8.369, 8.349, 10.275], [2.63, 6.484, 1.892], [0.257, 5.39, 2.627], [8.325, 3.797, 9.25], [6.167, 3.642, 7.992], [1.888, 10.321, 4.224], [1.515, 0.691, 1.635], [7.856, 1.074, 1.74], [4.176, 4.591, 9.88], [10.481, 1.163, 5.659], [4.013, 1.286, 0.785], [8.989, 7.303, 2.164], [7.418, 5.909, 0.419], [2.169, 7.069, 9.908], [3.538, 8.043, 5.094], [1.417, 8.913, 1.044], [6.425, 1.922, 3.661], [0.046, 4.89, 5.67], [3.65, 9.296, 1.735], [4.131, 1.436, 5.437], [0.536, 7.39, 6.649], [10.143, 9.324, 5.288], [2.854, 10.101, 9.587], [9.766, 10.452, 0.077], [5.978, 6.402, 9.033], [2.321, 5.963, 7.659], [4.426, 7.671, 10.569]], "Si": [[5.254, 9.285, 2.234], [9.262, 10.636, 5.637], [1.566, 6.299, 3.096], [7.954, 1.271, 3.35], [2.566, 3.75, 3.488], [5.004, 8.842, 5.073], [1.383, 2.516, 8.705]], "Zr": [[0.594, 6.791, 8.694], [6.473, 4.576, 9.806], [5.999, 1.136, 0.026]]}}, "structure_relaxed_by_dft": {"cubic_cell_side_angstrom": 10.635, "positions_angstrom": {"Al": [[0.996, 2.294, 1.092], [5.86, 0.673, 4.972], [9.503, 4.281, 8.059], [9.001, 1.363, 0.437], [1.168, 9.768, 2.686], [9.758, 8.174, 3.785], [2.849, 7.786, 0.776], [2.841, 10.566, 0.675], [9.77, 6.405, 6.082], [1.32, 10.154, 8.623]], "Hf": [[3.87, 6.453, 8.921], [4.364, 5.992, 5.176], [6.486, 7.689, 10.561], [10.03, 8.533, 0.766], [10.121, 3.06, 5.009], [3.725, 3.289, 0.723], [1.915, 4.349, 6.556], [9.364, 5.41, 1.39], [1.578, 8.612, 5.487], [4.644, 2.511, 7.176], [8.557, 9.915, 9.039], [2.166, 1.136, 5.613], [6.192, 3.686, 2.796], [7.176, 6.636, 3.575], [4.7, 9.747, 8.272], [7.585, 2.147, 7.828]], "N": [[0.618, 3.975, 8.299], [5.114, 1.167, 8.745], [8.714, 7.013, 4.789], [5.885, 3.209, 0.745], [2.561, 5.345, 4.227], [5.305, 9.886, 3.778], [7.864, 1.132, 9.629], [5.691, 5.224, 3.98], [2.495, 2.409, 7.387], [7.969, 0.166, 4.583], [1.629, 2.899, 4.639], [0.985, 7.786, 3.668]], "O": [[9.995, 2.753, 0.825], [7.901, 4.825, 2.706], [8.994, 2.515, 3.535], [5.978, 9.9, 0.888], [0.555, 1.1, 8.779], [0.093, 8.86, 8.951], [5.273, 9.902, 6.287], [5.904, 7.498, 5.111], [10.303, 6.518, 10.601], [4.063, 4.465, 6.458], [1.939, 3.492, 1.968], [10.027, 9.556, 2.594], [1.963, 10.088, 6.945], [4.083, 3.409, 2.859], [6.044, 7.793, 2.134], [6.495, 9.248, 8.965], [4.097, 7.955, 7.657], [9.365, 6.003, 7.779], [6.391, 1.763, 6.291], [8.666, 0.092, 7.175], [8.945, 3.186, 6.718], [2.014, 2.611, 10.252], [8.369, 8.328, 10.268], [2.648, 6.473, 1.886], [0.272, 5.379, 2.641], [8.323, 3.774, 9.24], [6.158, 3.611, 8.002], [1.889, 10.309, 4.223], [1.503, 0.686, 1.64], [7.848, 1.076, 1.734], [4.164, 4.591, 9.872], [10.479, 1.178, 5.641], [3.997, 1.279, 0.787], [8.993, 7.296, 2.171], [7.429, 5.899, 0.423], [2.172, 7.07, 9.89], [3.525, 8.043, 5.055], [1.427, 8.907, 1.041], [6.399, 1.903, 3.646], [0.045, 4.9, 5.669], [3.653, 9.277, 1.728], [4.118, 1.44, 5.407], [0.522, 7.39, 6.652], [10.151, 9.317, 5.278], [2.844, 10.069, 9.576], [9.742, 10.438, 0.077], [5.973, 6.39, 9.027], [2.299, 5.961, 7.656], [4.423, 7.708, 10.507]], "Si": [[5.256, 9.273, 2.224], [9.268, 10.632, 5.628], [1.582, 6.302, 3.098], [7.941, 1.269, 3.344], [2.569, 3.757, 3.497], [4.991, 8.841, 5.061], [1.376, 2.514, 8.7]], "Zr": [[0.582, 6.769, 8.69], [6.477, 4.565, 9.796], [5.979, 1.139, 0.017]]}}, "run_times": ["melt and quench on the learned potential PET-MAD-S 1.6 (with VASP's single points, to correct its pressure), 6 runs (97 to 102 atoms): 3,400 to 7,755 s each on 4 vCPUs (AMD EPYC, Intel Xeon).", "r²SCAN+rVV10 relaxation in VASP, 6 runs (97 to 102 atoms): 273 to 464 s each on 16 vCPUs (AMD EPYC, Intel Xeon).", "r²SCAN response to a field in VASP, 4 runs (97 to 102 atoms): 967 to 1,720 s each on 16 vCPUs (AMD EPYC, Intel Xeon).", "r²SCAN+rVV10 force constants in VASP, 4 runs (97 to 102 atoms): 440 to 806 s each on 16 vCPUs (AMD EPYC, Intel Xeon).", "r²SCAN+rVV10 elastic constants in VASP, 6 runs (97 to 102 atoms): 675 to 4,859 s each on 16 vCPUs (AMD EPYC, Intel Xeon).", "HSE06 levels in VASP, 4 runs (97 to 102 atoms): 112 to 152 s each on 16 vCPUs (Intel Xeon).", "r²SCAN optical spectrum in VASP, 4 runs (97 to 102 atoms): 450 to 1,408 s each on 16 vCPUs (AMD EPYC, Intel Xeon)."]}